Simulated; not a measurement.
{"formula": "V3S4", "space_group": "C2/m", "property": "surface energy and work function", "of": {"face": "(1 0 0)", "termination": "half a plane of V, with S at 1.32 Å beneath it as cut"}, "method": {"name": "r²SCAN on a slab", "program": "dft", "known_error": "In our r²SCAN tests on four faces of Fe and Ni, work functions were 0.25 to 1.0 eV too low, and Fe's mean surface energy matched measurement; other magnets' are untested."}, "notes": ["The slab was started in the crystal's magnetic order, and no other was tried at the face.", "The surface stress is rough: in our test on one face of a metal, it went from 0.8 to 1.9 N/m with the mesh and the thickness.", "The moments are sizes, for each element's outermost atoms, however deep those lie. Each is within a sphere whose radius is about 0.4 of its atom's shortest bond, so a change in that bond at the face changes the value by that alone.", "The cut leaves half of one plane on each side, and a face that ends in a whole plane can have very different values.", "The cut breaks 14.7 V–S (2.42 to 2.47 Å) and 4.9 V–V (2.97 Å) bonds per nm², for the two new faces together.", "The slab is bare and stoichiometric. A learned potential (PET-OMat) chose its cut and starting positions, from which r²SCAN relaxed it. A reconstruction may have been missed, and no other thickness was tried.", "The remaining notes are on the crystal's structure and ground state.", "r²SCAN can give a metal moments that are too large, or that the real one lacks, and can choose the wrong order.", "r²SCAN's large moments on V made several metals' volumes over 5% too large in our tests."], "caution": "The crystal's structure or ground state is in some doubt; see the notes after the results.", "structure": {"cell": {"a": 12.697, "b": 3.401, "c": 6.013, "beta": 116.42}, "sites": [["V", "2a", 0, 0, 0], ["V", "4i", 0.2596, 0, 0.2921], ["S", "4i", 0.1165, 0, 0.4458], ["S", "4i", 0.3645, 0, 0.0232]], "relaxed_in": "r²SCAN", "starting_structure": "a measured one from the Crystallography Open Database", "slab": {"atoms": 56, "thickness_A": 11.4, "surface_cell": {"a": 6.8, "b": 12.03, "gamma": 91.0}}}, "values": {"surface_energy_J_per_m2": 1.15, "work_function_eV": 3.28, "tensile_surface_stress_averaged_over_directions_N_per_m": -0.4, "outer_atoms_move_out_from_slab_middle_A": {"V": -0.32}, "moment_within_spheres_of_topmost_atoms_μB": {"V": 2.03}, "their_moment_within_spheres_in_the_crystal_μB": {"V": 1.84}}, "ground_state": {"method": "r²SCAN", "program": "dft", "energy_above_hull_meV_per_atom": 0, "magnetic_order": "antiferromagnetic"}, "notes_on_the_results": {"notes": ["The slab has a gap of 0.19 eV, at whose middle the Fermi level is taken.", "Another cut of this face gives 1.35 J/m², as the mean of its two sides.", "The remaining notes are on the crystal's structure and ground state.", "Its volume ends 6% larger than in the measured structure from which it began, which is beyond the usual error.", "In its magnetic order, a distortion strains the crystal by up to 1.0% and shifts atoms by up to 0.02 Å, which is averaged out in the structure that is given.", "The ground state's bands, in r²SCAN, touch or overlap only slightly, and that functional can close a real gap."]}, "run_times": {"this_property": ["The learned potential PET-OMat, first guess at the structure, which DFT may not use (14 atoms): 6 s on 4 vCPUs (AMD EPYC).", "The learned potential PET-OMat, screening and relaxations of candidate slabs, 4 runs: from 43 s (at most 96 atoms, 1 face) to 4.5 min (at most 96 atoms, 13 faces) on 16 vCPUs, summing to 7.6 min.", "r²SCAN relaxation in a fixed cell, 4 runs (spin-polarised, cell with vacuum): from 6.3 min (28 atoms, 36 k-points, 4 steps) to 18 min (28 atoms, 36 k-points, 8 steps) on 16 vCPUs, summing to 45 min.", "r²SCAN single point, 8 runs (spin-polarised): from 83 s (14 atoms, 810 k-points) to 7.1 min (28 atoms, 81 k-points, cell with vacuum) on 16 vCPUs, summing to 31 min.", "r²SCAN single point with band energies, 2 runs (spin-polarised, cell with vacuum): 6.5 min (28 atoms, 72 k-points, bands at 20 k-points) and 13 min (56 atoms, 40 k-points, bands at 17 k-points) on 16 vCPUs.", "Together these used 27 vCPU-hours.", "These runs were for 4 cuts of its faces together."]}}